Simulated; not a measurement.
{"fragment": "SiHBr", "formula": "SiHBr", "face": "tetragonal MoSi₂(110)", "about": "Part of a network of reactions for the thermal atomic layer deposition of MoSi2 on itself. The slab was cut from the crystal at rev-vdW-DF2's lattice (a = 3.215, c = 7.867 Å), and is 6.8 Å thick, with its lowest 50% of atoms held and Mo and Si outermost. In rev-vdW-DF2 its surface energy is 8% above that of the lowest face that was tried, (112), at chemical potentials midway between those of the film's equilibria with its two neighbouring solids. In rev-vdW-DF2's tests of this slab with Cl, CO and an adatom, a finer k-mesh than the energies' moved an energy of adsorption by up to 0.005 eV (0.2%), a wider cell (where the site was the same) by 0.007 eV (0.3%), and more held layers by 0.04 eV (2.1%), where the percentages are of those energies' mean size. The film is taken to be this form of the crystal, though it may grow in another, or be amorphous.", "method": "Plane-wave PAW DFT. rev-vdW-DF2 made the structures and vibrations, from starts that learned potentials proposed, and r²SCAN+rVV10, optB88-vdW and RPBE are single points on those structures. optB88-vdW is close kin to rev-vdW-DF2, so their agreement shows little, and RPBE has no dispersion, so it binds large fragments too weakly. A star marks what is adsorbed. Each fragment is alone in its cell on a clean face, where a film that grows is crowded and rough. Energies are electronic, with no zero-point energy unless they say so. The slab is Mo28Si56, with its lowest 42 atoms held, in a cell of 1.25 nm² by 25 Å, with a dipole correction. Its k-mesh is 2×2 shifted for structures and 3×3 for energies, which are extrapolated from a Gaussian smearing of 0.2 eV. Each energy had a search for lower electronic states. rev-vdW-DF2's also tested for a magnet, and the other methods have spin only where it found one. Free molecules and solids were relaxed in rev-vdW-DF2 too, in cells and meshes of their own, and each method has one cutoff for them and the slab. Atoms count as bonded within 1.22 times the sum of their covalent radii plus 0.1 Å, and hollows of different stacking aren't told apart. Wavenumbers are with the slab held still, so by the reduced mass the stretch of a bond to one of its atoms is too low, by up to about half where that atom is much the lighter.", "search": "The learned potential PET-MAD relaxed 40 starts, which were made by docking it at random sites. It then tried 16 changes to the lowest. Another learned potential relaxed 96 more starts. DFT relaxed 5 of the proposed structures.", "known_errors": ["Against 9 binding energies of H, O and small molecules on Ru, Rh and Ir, derived from measurements, the mean absolute error was 0.33 eV (29% of the mean size) in rev-vdW-DF2, 0.49 (43%) in r²SCAN+rVV10, 0.33 (29%) in optB88-vdW and 0.29 (25%) in RPBE. In rev-vdW-DF2, all of them were too strong. RPBE's error is mostly that of NH₃ and two alkanes, which it binds too weakly or not at all. In rev-vdW-DF2, 7 differences between them of over 0.2 eV (0.61 on average) were 25% off, and 100% had the right sign. So rev-vdW-DF2 missed our pass mark (0.2 eV and 25%, with differences under 50% off and 85% right in sign). Trends between faces are barely tested. No measured case had a halogen, a precursor or a large ligand, or was on Mo or a compound.", "A random 75 early fragments were searched again, about three times as hard and from another seed. In rev-vdW-DF2 that found a state over 0.1 eV lower (3% of a mean formation energy) in 6 of them, by at most 0.8 eV. The larger ones among them had had about 50 to 65 starts on PET-MAD, where later ones have 112."], "first_starts_that_became_something_else_on_PET-MAD": {"SiH* + Br*": 24, "SiBr* + H*": 5}, "formation_energy_eV": {"reaction": "SiH4(g) + HBr(g) → SiHBr* + 2 H2(g)", "rev-vdW-DF2": -1.92, "r²SCAN+rVV10": -2.03, "optB88-vdW": -1.83, "RPBE": -1.33, "range": "0.70 eV, 39% of their mean size (0.20 eV without RPBE)", "signs": "agree"}, "in_rev-vdW-DF2": {"bonded": "Si to 2 Mo and 2 Si; H to 1 Mo", "bonds_to_the_slab_Å": {"Si1–Si(s)": [2.27, 2.27], "Si1–Mo(s)": [2.61, 3.17], "H2–Mo(s)": [1.84]}, "own_bonds_Å": {"Si1–H2": 1.79, "Si1–Br3": 2.24}, "bader_charge_e": -0.44, "bader_charges_e": {"Si1": 0.64, "H2": -0.45, "Br3": -0.64}, "work_function_eV": {"clean": 4.45, "with_it": 4.67}, "d_band_centre_of_the_bonded_atoms_when_clean_eV": -0.11, "largest_move_of_a_slab_atom_Å": 0.22, "wavenumbers_cm-1": "30 42 134 210 300 431 507 775 1496", "poses_and_their_eV_above_it_on_the_structures_mesh": [["Si to 2 Mo and 2 Si; H to 1 Mo", 0.0], ["Si to 1 Mo and 1 Si; Br to 1 Mo", 0.14], ["Si to 1 Mo and 1 Si; Br to 1 Mo", 0.27]], "structure_Å": "Si1 0.00 0.00 1.68; H2 -0.35 -1.75 1.80; Br3 0.05 0.26 3.90; Si(s) 1.53 0.13 0.00; Si(s) -1.37 0.69 0.00; Mo(s) -0.37 -1.93 -0.03; Mo(s) 0.50 2.59 -0.07"}, "doubts": ["Some of these results are doubtful; see the notes after them."], "notes_on_the_results": {"doubts": ["In DFT 2 of its 5 starts didn't stay whole, and the lowest of those became SiH* + Br*, so this minimum may be a high and short-lived one, whose energy is no guide to how strongly the face binds it."]}, "run_times": ["a search for a fragment's poses with the learned potential PET-MAD (87 atoms): 114 s on 16 vCPUs (Intel Xeon).", "relaxations with a learned potential, and not DFT (87 atoms): 16 s on one shared H100.", "rev-vdW-DF2 relaxation of a slab, 6 runs (84 to 87 atoms): 23 to 469 s each on 16 vCPUs (AMD EPYC, Intel Xeon).", "rev-vdW-DF2 single point on a slab, with a search for lower electronic states, 3 runs (84 to 87 atoms): 23 to 313 s each on 16 vCPUs (AMD EPYC).", "r²SCAN+rVV10 single point on a slab, with a search for lower electronic states, 2 runs (84 to 87 atoms): 89 to 124 s each on 16 vCPUs (AMD EPYC).", "optB88-vdW single point on a slab, with a search for lower electronic states, 2 runs (84 to 87 atoms): 34 to 50 s each on 16 vCPUs (AMD EPYC).", "RPBE single point on a slab, with a search for lower electronic states, 2 runs (84 to 87 atoms): 35 to 37 s each on 16 vCPUs (AMD EPYC).", "rev-vdW-DF2 force constants of an adsorbate by finite differences in the DFT code (87 atoms): 367 s on 16 vCPUs (Intel Xeon)."]}